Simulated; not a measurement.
{"formula": "Sr2IrO5", "space_group": "Pnma", "property": "relaxed structure and formation energy", "method": {"name": "r²SCAN", "program": "dft", "known_error": "On oxides and halides in our tests, it missed measured formation enthalpies by 0.07 eV per atom and volumes by 1% on average. Its competing phases and elements may have used any of our builds. Put on one zero, their energies agreed within 0.13 meV per atom in nine of ten, but about one magnetic run in fifty ended in another state."}, "notes": ["The values with spin–orbit coupling rest on a further run, with no atom moved and the spins started along c. All the others leave it out.", "The hull is built from a list of measured and predicted phases of these elements, in the same method. Most of those were relaxed by a learned potential and then loosely by DFT, which in a few left the potential's cell as it was.", "In our tests the cohesive energies of 22 transition metals missed by 0.4 eV per atom on average, and a compound carries its elements' errors in proportion.", "A label such as Sr1 counts that element's sites, in the structure's order.", "The formation energy is relative to fcc Sr (ferromagnetic in r²SCAN, unlike the real metal; the moments lower that metal by about 8 meV per Sr atom), fcc Ir and O₂ molecules.", "Our list of phases has no other structure of this formula, so none was compared.", "With spin–orbit coupling a gap in r²SCAN is usually too narrow, so it needn't be nearer the real one than the gap without.", "The magnetic orders were compared without spin–orbit coupling, which is strong on Ir, and can change which is lowest.", "r²SCAN can choose the wrong magnetic order, or give one to a crystal that really has none."], "caution": "Some of these results are doubtful; see the notes after them.", "values": {"formation_energy_eV_per_atom": -2.065, "energy_above_hull_meV_per_atom": 2, "cohesive_energy_eV_per_atom": 5.18, "band_gap_eV": 0.78, "gap_is_direct": false, "least_direct_gap_eV": 0.81, "density_g_per_cm3": 6.87, "volume_Å3_per_atom": 13.53, "magnetic_order": "antiferromagnetic", "kind_of_order_is_decided_in_this_method": true, "net_moment_μB_per_formula_unit": 0.0, "formation_energy_with_spin_orbit_eV_per_atom": -2.075, "band_gap_with_spin_orbit_eV": 0.67, "dimensions_of_bonding": 3, "is_polar": false, "nearest_neighbours_Å": {"Ir–O": 1.86, "Sr–O": 2.45}, "neighbours": {"Sr1": "10 O at 2.45 to 2.88 Å", "Sr2": "10 O at 2.50 to 3.01 Å [1 more O at 3.41 Å]", "Ir": "6 O at 1.86 to 2.00 Å [IrO₆ octahedron, angles 86 to 94°]", "O1": "2 Ir at 2.00 Å (180° apart) and 4 Sr (2 at 2.73 and 2 at 2.89 Å)", "O2, O3 and O4": "1 Ir at 1.86 to 1.96 Å and 4 Sr at 2.45 to 3.01 Å"}, "shortest_distances_of_other_pairs_Å": {"Sr–Ir": 3.35, "Sr–Sr": 3.67, "Ir–Ir": 4.0}, "lowest_mixture_of_other_formulas": [{"formula": "Sr7Ir4O19", "space_group": "C2/m", "share_of_atoms": 0.75, "formation_energy_eV_per_atom": -1.987, "structure_is_by_analogy": true}, {"formula": "Sr3IrO6", "space_group": "P1", "share_of_atoms": 0.25, "formation_energy_eV_per_atom": -2.306, "structure_is_by_analogy": true}], "energy_above_that_mixture_meV_per_atom": 2}, "structure": {"cell": {"a": 7.161, "b": 5.487, "c": 11.016}, "sites": [["Sr", "4c", 0.0199, 0.25, 0.2136], ["Sr", "4c", 0.3316, 0.25, 0.9184], ["Ir", "4c", 0.3205, 0.25, 0.5614], ["O", "4a", 0, 0, 0], ["O", "4c", 0.2139, 0.25, 0.3971], ["O", "4c", 0.4581, 0.25, 0.7069], ["O", "8d", 0.1623, 0.0014, 0.6127]], "relaxed_in": "r²SCAN", "before_relaxation": {"source": "a calculated one from the Alexandria database", "space_group": "Pnma", "cell": {"a": 7.289, "b": 5.548, "c": 11.15}, "sites": [["Sr", "4c", 0.021, 0.25, 0.2132], ["Sr", "4c", 0.3362, 0.25, 0.9194], ["Ir", "4c", 0.3199, 0.25, 0.5602], ["O", "4a", 0, 0, 0], ["O", "4c", 0.2174, 0.25, 0.3948], ["O", "4c", 0.4524, 0.25, 0.7074], ["O", "8d", 0.1596, 0.0004, 0.6107]]}}, "notes_on_the_results": {"notes": ["A learned potential took the relaxation's first steps, and DFT finished it. Its relaxation looked for no distortion of lower symmetry, except any that an order of spins or orbitals brings. A separate calculation of its harmonic phonons, in the same method, gave an imaginary mode. That may mean that the crystal would distort at 0 K, but in a metal or a magnet it can also be only an error of that calculation. These values are for the structure as given.", "Through its 10 O, Sr1 shares faces with 7 Sr and 3 Ir, an edge with 1 Sr, and corners with 6 Sr and 3 Ir. Through its 10 O, Sr2 shares faces with 5 Sr and 3 Ir, edges with 3 Sr and 1 Ir, and corners with 8 Sr and 1 Ir. Through its 6 O, Ir shares faces with 6 Sr, an edge with 1 Sr, and corners with 4 Sr and 2 Ir (Ir–O–Ir 180°).", "The band gap is indirect, from the zone-boundary point k = (0.5, 0.5, 0) to the zone-boundary point k = (0, 0.5, 0.5). The least direct gap lies at the zone-boundary point k = (0, 0.5, 0.5). Here k is in the reciprocal axes of the conventional cell.", "Its band edges weren't searched for again with spin–orbit coupling, so its gap with that may be too wide.", "Without a U, the gap in r²SCAN of a compound with moments on an open d shell can be several times too narrow."]}, "run_times": {"relaxation_and_ground_state": ["The learned potential PET-MAD, first guess at the structure, which DFT may not use (32 atoms): 16 s on 4 vCPUs (AMD EPYC).", "r²SCAN single point, 2 runs (32 atoms): 16 s (48 k-points, light settings) and 31 s (24 k-points, spin-polarised) on 4 vCPUs.", "r²SCAN single point, 15 runs (spin-polarised): from 11 s (32 atoms, 48 k-points, light settings) to 39 s (32 atoms, 96 k-points) on 16 vCPUs (AMD EPYC), summing to 5.3 min.", "r²SCAN relaxation, 2 runs (32 atoms, 48 k-points, spin-polarised): 33 s (8 steps) and 46 s (7 steps) on 16 vCPUs (AMD EPYC).", "r²SCAN single point with band energies, 4 runs (32 atoms, spin-polarised): from 34 s (96 k-points, bands at 10 k-points) to 1.7 min (96 k-points, bands at 88 k-points) on 16 vCPUs (AMD EPYC), summing to 3.9 min.", "r²SCAN+SOC single point with band energies (32 atoms, 36 k-points, bands at 10 k-points): 3.7 min on 16 vCPUs (AMD EPYC).", "Together these used 3.9 vCPU-hours."]}}